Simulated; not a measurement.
{"formula": "CoN", "space_group": "F-43m", "property": "surface energy and work function", "of": {"face": "(1 1 0)", "termination": "half a plane of CoN, with CoN at 1.49 Å beneath it as cut"}, "method": {"name": "r²SCAN on a slab", "program": "dft", "known_error": "In our r²SCAN tests on four faces of Fe and Ni, work functions were 0.25 to 1.0 eV too low, and Fe's mean surface energy matched measurement; other magnets' are untested."}, "notes": ["The slab was started in the crystal's magnetic order, and no other was tried at the face.", "The surface stress is rough: in our test on one face of a metal, it went from 0.8 to 1.9 N/m with the mesh and the thickness.", "The moments are sizes, for each element's outermost atoms, however deep those lie. Each is within a sphere whose radius is about 0.4 of its atom's shortest bond, so a change in that bond at the face changes the value by that alone.", "The cut leaves half of one plane on each side, and a face that ends in a whole plane can have very different values.", "The cut breaks 15.5 Co–N (1.84 Å) bonds per nm², for the two new faces together.", "The slab is bare and stoichiometric. A learned potential (PET-OMat) chose its cut and starting positions, from which r²SCAN relaxed it, with its middle held. A reconstruction may have been missed, and no other thickness was tried.", "The remaining notes are on the crystal's structure and ground state.", "r²SCAN can give a metal moments that are too large, or that the real one lacks, and can choose the wrong order.", "r²SCAN puts the magnetic metals Cr, Fe and Co too low in energy beside many of their compounds, so this crystal's energy above the hull may be too high."], "caution": "The crystal's structure or ground state is in some doubt; see the notes after the results.", "values": {"surface_energy_J_per_m2": 1.61, "work_function_eV": 5.02, "tensile_surface_stress_averaged_over_directions_N_per_m": 2.0, "outer_atoms_move_out_from_slab_middle_A": {"Co": -0.26, "N": -0.05}, "moment_within_spheres_of_topmost_atoms_μB": {"Co": 0.67}, "their_moment_within_spheres_in_the_crystal_μB": {"Co": 1.12}}, "structure": {"cell": {"a": 4.252}, "sites": [["Co", "4a", 0, 0, 0], ["N", "4c", 0.25, 0.25, 0.25]], "relaxed_in": "r²SCAN", "starting_structure": "a calculated one from the Materials Project", "slab": {"atoms": 32, "thickness_A": 11.9, "surface_cell": {"a": 2.98, "b": 8.67, "gamma": 90.0}}}, "ground_state": {"method": "r²SCAN", "program": "dft", "energy_above_hull_meV_per_atom": 119, "magnetic_order": "antiferromagnetic"}, "notes_on_the_results": {"notes": ["Another cut of this face gives 1.5 J/m².", "The remaining notes are on the crystal's structure and ground state.", "In its magnetic order, a distortion strains the crystal by up to 1.9%, which is averaged out in the structure that is given."]}, "run_times": {"this_property": ["The learned potential PET-OMat, screening and relaxations of candidate slabs, 3 runs (at most 96 atoms): from 43 s (1 face) to 99 s (7 faces) on 16 vCPUs, summing to 3.4 min.", "r²SCAN relaxation in a fixed cell, 5 runs (spin-polarised, cell with vacuum): from 2.3 min (20 atoms, 91 k-points, 5 steps) to 23 min (44 atoms, 39 k-points, 6 steps) on 16 vCPUs (AMD EPYC), summing to 52 min.", "r²SCAN single point, 6 runs (spin-polarised): from 77 s (8 atoms, 2,926 k-points) to 24 min (44 atoms, 95 k-points, cell with vacuum) on 16 vCPUs (AMD EPYC), summing to 56 min.", "r²SCAN single point, 3 runs (4 atoms, spin-polarised): from 80 s (5,434 k-points) to 4.3 min (6,365 k-points) on 4 vCPUs (AMD EPYC), summing to 8.0 min.", "Together these used 30 vCPU-hours.", "These runs were for 5 cuts of its faces together."]}}